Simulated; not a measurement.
{"formula": "Mg3Pd12Ag", "space_group": "P4/mmm", "property": "relaxed structure and formation energy", "method": {"name": "r²SCAN", "program": "dft", "known_error": "On alloys and other crystals with few anions or none in our tests, it missed measured formation enthalpies by 0.05 eV per atom and volumes by 1.5% on average. Its competing phases and elements may have used any of our builds. Put on one zero, their energies agreed within 0.13 meV per atom in nine of ten, but about one magnetic run in fifty ended in another state."}, "notes": ["A learned potential took the relaxation's first steps, and DFT finished it. No distortion of lower symmetry was looked for, except any that an order of spins or orbitals brings, so the crystal may be unstable against one.", "The hull is built from a list of measured and predicted phases of these elements, in the same method. Most of those were relaxed by a learned potential and then loosely by DFT, which in a few left the potential's cell as it was.", "In our tests the cohesive energies of 22 transition metals missed by 0.4 eV per atom on average, and a compound carries its elements' errors in proportion.", "The states at the Fermi level are averaged over about 0.1 eV.", "A label such as Mg1 counts that element's sites, in the structure's order.", "The formation energy is relative to hcp Mg, fcc Pd (ferromagnetic in r²SCAN, unlike the real metal; the moments lower that metal by about 10 meV per Pd atom) and fcc Ag.", "Our list of phases has no other structure of this formula, so none was compared."], "values": {"formation_energy_eV_per_atom": -0.359, "energy_above_hull_meV_per_atom": 12, "cohesive_energy_eV_per_atom": 3.93, "band_gap_eV": 0.0, "states_at_fermi_level_per_eV_per_atom": 0.94, "unenhanced_sommerfeld_coefficient_mJ_per_K2_per_mol_of_atoms": 2.21, "density_g_per_cm3": 9.93, "volume_Å3_per_atom": 15.24, "magnetic_order": "none", "dimensions_of_bonding": 3, "is_polar": false, "nearest_neighbours_Å": {"Mg–Pd": 2.77, "Pd–Pd": 2.77, "Pd–Ag": 2.78}, "neighbours": {"Mg1 and Mg2": "12 Pd at 2.77 to 2.78 Å [cuboctahedron]", "Pd1, Pd3 and Pd4": "8 Pd at 2.77 to 2.78 Å and 4 Mg at 2.78 Å [cuboctahedron]", "Pd2": "4 Ag at 2.78 Å and 8 Pd at 2.81 Å [cuboctahedron]", "Pd5": "2 Mg at 2.77 Å, 8 Pd (2 at 2.77, 4 at 2.78 and 2 at 2.81 Å) and 2 Ag at 2.81 Å [cuboctahedron]", "Ag": "12 Pd (4 at 2.78 and 8 at 2.81 Å) [cuboctahedron]"}, "shortest_distances_of_other_pairs_Å": {"Mg–Mg": 3.93, "Ag–Ag": 3.93, "Mg–Ag": 3.96}, "lowest_mixture_of_other_formulas": [{"formula": "MgPd3", "space_group": "I4/mmm", "share_of_atoms": 0.5, "formation_energy_eV_per_atom": -0.471, "structure_is_from": "the Materials Project"}, {"formula": "MgPd5", "space_group": "Cmmm", "share_of_atoms": 0.375, "formation_energy_eV_per_atom": -0.334, "structure_is_from": "Alexandria"}, {"formula": "PdAg", "space_group": "R-3m", "share_of_atoms": 0.125, "formation_energy_eV_per_atom": -0.076, "structure_is_from": "the Materials Project"}], "energy_above_that_mixture_meV_per_atom": 12}, "structure": {"cell": {"a": 3.932, "c": 15.767}, "sites": [["Mg", "1a", 0, 0, 0], ["Mg", "2g", 0, 0, 0.2491], ["Pd", "1c", 0.5, 0.5, 0], ["Pd", "1d", 0.5, 0.5, 0.5], ["Pd", "2h", 0.5, 0.5, 0.2489], ["Pd", "4i", 0, 0.5, 0.1246], ["Pd", "4i", 0, 0.5, 0.3729], ["Ag", "1b", 0, 0, 0.5]], "relaxed_in": "r²SCAN", "before_relaxation": {"source": "a calculated one from the Alexandria database", "space_group": "P4/mmm", "cell": {"a": 3.979, "c": 15.876}, "sites": [["Mg", "1a", 0, 0, 0], ["Mg", "2g", 0, 0, 0.2484], ["Pd", "1c", 0.5, 0.5, 0], ["Pd", "1d", 0.5, 0.5, 0.5], ["Pd", "2h", 0.5, 0.5, 0.2485], ["Pd", "4i", 0, 0.5, 0.1244], ["Pd", "4i", 0, 0.5, 0.3726], ["Ag", "1b", 0, 0, 0.5]]}}, "notes_on_the_results": {"notes": ["No lower state came from starting with parallel or opposed spins. The first, coarse run had moments, which died in the relaxation."]}, "run_times": {"relaxation_and_ground_state": ["The learned potential PET-MAD, first guess at the structure, which DFT may not use (16 atoms): 12 s on 4 vCPUs (AMD EPYC).", "r²SCAN single point, 2 runs (16 atoms): 25 s (32 k-points, spin-polarised) and 34 s (243 k-points, light settings) on 4 vCPUs (Intel Xeon).", "r²SCAN single point, 13 runs (16 atoms): from 6 s to 20 s (both of those: 243 k-points, spin-polarised, light settings) on 16 vCPUs, summing to 2.4 min.", "r²SCAN relaxation, 2 runs (16 atoms, 196 k-points, spin-polarised, 4 steps): 32 to 52 s each on 16 vCPUs.", "r²SCAN single point with band energies (16 atoms, 196 k-points, bands at 111 k-points): 12 s on 16 vCPUs (AMD EPYC).", "Together these used 68 vCPU-minutes."]}}